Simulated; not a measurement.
{"formula": "RuSbAs", "space_group": "Pmn2_1", "property": "spin–orbit splittings at the band edges", "method": {"name": "r²SCAN with spin–orbit coupling", "program": "dft", "known_error": "In our tests on 11 semiconductors with no atom heavier than tellurium, r²SCAN's split-off energies were typically 5% under the measured ones (in Carrier and Wei, arXiv:cond-mat/0403409), while its gaps are usually too narrow, and its spin splittings have had only one test against measurement (Sakano et al., arXiv:1205.3005)."}, "notes": ["The bands, and so the gap, were made self-consistent with spin–orbit coupling, with no atom moved.", "Coordinates of k are in the reciprocal axes of the conventional cell."], "caution": "The crystal's structure or ground state is in some doubt; see the notes after the results.", "values": {"r²SCAN_gap_without_the_coupling_eV": 0.41, "r²SCAN_gap_with_the_coupling_eV": 0.36, "valence_top_at": "near k = (0.13, 0.38, 0)", "conduction_bottom_at": "near k = (0.26, 0, 0)", "valence_spin_splitting_meV": 74, "conduction_spin_splitting_meV": 47}, "structure": {"cell": {"a": 3.117, "b": 5.703, "c": 6.463}, "sites": [["Ru", "2a", 0, 0.2298, 0], ["Sb", "2a", 0, 0.4205, 0.369], ["As", "2a", 0, 0.066, 0.6432]], "relaxed_in": "r²SCAN", "starting_structure": "a calculated one from the Open Quantum Materials Database"}, "ground_state": {"method": "r²SCAN", "program": "dft", "energy_above_hull_meV_per_atom": 23, "magnetic_order": "none"}, "notes_on_the_results": {"notes": ["Without the coupling, neither edge is a threefold level that lies clear of the other bands, so no split-off energy is given.", "Spins at the valence edge: the band's two branches lie 74 meV apart. The edge is a valley away from the k-points at which time reversal makes them meet, so it has no linear coefficient. Of such points the band comes nearest to the edge at the zone-boundary point k = (0.5, 0.5, 0.5), 39 meV lower, near which its branches part by 2αk, with α of 0.08 eV Å along [0 0 1] and next to nothing across it.", "Spins at the conduction edge: the band's two branches lie 47 meV apart, with their spins along [0 1 0]. The edge is a valley away from the k-points at which time reversal makes them meet, so it has no linear coefficient.", "The remaining notes are on the crystal's structure and ground state.", "In r²SCAN, a gap as narrow as this crystal's is often half the real one, or less."]}, "run_times": {"this_property": ["r²SCAN+SOC single point with band energies (6 atoms, 144 k-points, with a search for the band edges over many further k-points): 23 s on 16 vCPUs (AMD EPYC)."]}}